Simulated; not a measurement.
{"formula": "CrRhPt2", "space_group": "P4/mmm", "property": "orbital make-up of the electronic states", "method": {"name": "r²SCAN, with Löwdin's projections of the states", "program": "our DFT code", "known_error": "In our tests on 61 crystals, our DFT code and VASP agreed within 0.05 eV on a centre and 1 point on a share nine times in ten, but another choice of orbitals often changes a share by 10 to 60% of itself, and typically moves a centre by 0.1 eV, or by 0.3 for an early metal's d and 0.7 for a metal's p."}, "notes": ["Our DFT code projects the states on free atoms' orbitals, made orthogonal by Löwdin's method, and our own script averages over energy, so counts and shares are approximate.", "A shell's centre is the mean energy of the middle 80% of its filled states, over all its element's atoms, and its marks are the means around their 10% and 90% points. Its count includes its share of the bonds, so a formally empty shell has one too.", "Energies are from the Fermi level, and states are counted down to −12 eV, or −17 for Cr 3d. A shell may have gaps between its marks, so its centre is a mean and needn't be a level. Weight in a distant band can pull a mark far out, and the centre too.", "Densities of states are of both spins, and are converged to about 5%, except beside narrow peaks and in dips. Those at the Fermi level are averaged over about 0.1 eV, so beside a steep edge they take in its tail.", "The rest of the states lies in shells that aren't named, such as most elements' outer s, or in no orbital, as between the atoms. Most metals' empty p shells aren't projected on, so their neighbours' counts and shares take in part of that weight.", "These states are calculated without spin–orbit coupling, which would split Pt 5d.", "The remaining notes are on the crystal's structure and ground state.", "r²SCAN puts the magnetic metals Cr, Fe and Co too low in energy beside many of their compounds, so one that has been made can seem unstable, most of all where that element is among its competing phases.", "r²SCAN can give a metal moments that are too large, or that the real one lacks, and can choose the wrong order."], "caution": "The crystal's structure or ground state is in some doubt; see the notes after the results.", "structure": {"cell": {"a": 3.851, "c": 3.866}, "sites": [["Cr", "1a", 0, 0, 0], ["Rh", "1c", 0.5, 0.5, 0], ["Pt", "2e", 0, 0.5, 0.5]], "relaxed_in": "r²SCAN", "starting_structure": "a calculated one from the Open Quantum Materials Database"}, "values": {"filled_shells": {"Cr 3d": {"electrons_per_atom": 4.9, "centre_eV": -2.25, "lower_mark_eV": -5.3, "upper_mark_eV": -0.4}, "Rh 4d": {"electrons_per_atom": 8.2, "centre_eV": -2.8, "lower_mark_eV": -5.7, "upper_mark_eV": -0.7}, "Pt 5d": {"electrons_per_atom": 8.9, "centre_eV": -3.94, "lower_mark_eV": -6.1, "upper_mark_eV": -1.3}}, "states_at_the_fermi_level_per_eV_per_atom": 1.14, "mean_states_per_eV_per_atom_in_ranges_from_the_fermi_level": {"−1.5 to 0 eV": 1.06, "−0.3 to 0 eV": 1.06, "0 to 0.3 eV": 1.24, "0 to 1.5 eV": 0.6}, "shares_at_the_fermi_level_percent": {"Pt 5d": 40, "Rh 4d": 29, "Cr 3d": 26, "the rest": 6}, "states_at_the_fermi_level_per_eV_per_atom_of_its_element": {"Cr 3d": 1.18, "Rh 4d": 1.31, "Pt 5d": 0.9}}, "ground_state": {"method": "r²SCAN", "program": "our DFT code", "energy_above_hull_meV_per_atom": 22, "magnetic_order": "ferromagnetic", "kind_of_order_is_decided_in_this_method": false}, "notes_on_the_results": {"notes": ["Within 1.5 eV of the Fermi level the density of states, per eV and atom and averaged over about 0.1 eV, is highest (1.26) at +0.20 eV. Within 1.5 eV of the Fermi level it is lowest (0.17) at +1.20 eV.", "The remaining notes are on the crystal's structure and ground state.", "The magnetic order is undecided, since the states that were compared may fill their orbitals differently."]}, "run_times": {"this_property": ["Our DFT code, r²SCAN single point with density of states (4 atoms, 9×9×9 k-mesh, 17×17×17 k-mesh for the density of states, spin-polarised): 45 s on 4 vCPUs (AMD EPYC)."]}}